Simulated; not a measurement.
{"formula": "Y3MgSc3S8", "space_group": "R-3m", "property": "electric field gradients and quadrupole couplings", "method": {"name": "r²SCAN", "program": "dft", "known_error": "In our tests on 74 crystals, 83 quadrupole couplings of various elements lay typically 10% from the measured ones, and within 25% four times in five, though small ones can be far off."}, "notes": ["The gradients are for atoms at rest. Vzz is the tensor's principal value of largest size. A coupling is the size of eQVzz/h, for the isotope's tabulated quadrupole moment Q (Stone, IAEA, INDC(NDS)-0833, 2021). A site's number counts its element's sites in the structure's order."], "caution": "Some of these results are doubtful; see the notes after them.", "values": {"sites": {"Y": {"Vzz_1e21_V_per_m2": -0.97, "asymmetry": 0.52}, "Mg": {"Vzz_1e21_V_per_m2": 0.09, "asymmetry": 0.0, "isotope": "25Mg", "quadrupole_coupling_size_MHz": 0.412, "highest_NQR_line_MHz": 0.124}, "Sc": {"Vzz_1e21_V_per_m2": 0.15, "asymmetry": 0.44, "Vzz_axis": "at 46° to its shortest bond (to S)", "isotope": "45Sc", "quadrupole_coupling_size_MHz": 0.79, "highest_NQR_line_MHz": 0.166}, "S1": {"Vzz_1e21_V_per_m2": 0.15, "asymmetry": 0.0, "isotope": "33S", "quadrupole_coupling_size_MHz": 0.251, "highest_NQR_line_MHz": 0.125}, "S2": {"Vzz_1e21_V_per_m2": -1.53, "asymmetry": 0.12, "isotope": "33S", "quadrupole_coupling_size_MHz": 2.56, "highest_NQR_line_MHz": 1.28}}}, "structure": {"cell": {"a": 7.533, "c": 18.668}, "sites": [["Y", "9d", 0.5, 0, 0.5], ["Mg", "3a", 0, 0, 0], ["Sc", "9e", 0.5, 0, 0], ["S", "6c", 0, 0, 0.2552], ["S", "18h", 0.1661, 0.8339, 0.0779]], "relaxed_in": "r²SCAN", "starting_structure": "a calculated one from the Alexandria database"}, "ground_state": {"method": "r²SCAN", "program": "dft", "energy_above_hull_meV_per_atom": 17, "magnetic_order": "none"}, "notes_on_the_results": {"notes": ["At Sc, a coarser mesh of k-points changes the gradient by 13%.", "At Y, Mg, S1 and S2, a coarser mesh of k-points may change the gradient by up to a quarter, or by 0.04 × 10²¹ V/m² where it is small."]}, "run_times": {"this_property": ["r²SCAN single point with electric field gradients, 2 runs (15 atoms): 7 s (9×9×9 k-mesh) and 7 s (7×7×7 k-mesh) on 16 vCPUs (AMD EPYC)."]}}